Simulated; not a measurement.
{"formula": "Sr2Co2Ge2N", "space_group": "C2/m", "property": "magnetic moments under pressure", "method": {"name": "r²SCAN, from cells of slightly less and more volume with the shape and atoms relaxed, at 0 K", "program": "dft", "known_error": "In our tests of r²SCAN on three strongly magnetic metals, the net moment's fall with pressure was within 12% of the measured one in two of them, but three times too small in YFe₂, and in 29 crystals whose d ln m/d ln V was 1 or more, another meta-GGA found no magnetic order in half, and typically differed by a factor of two in the rest."}, "notes": ["The remaining notes are on the crystal's structure and ground state.", "r²SCAN can give a metal moments that are too large, or that the real one lacks, and can choose the wrong order.", "r²SCAN puts the magnetic metals Cr, Fe and Co too low in energy beside many of their compounds, so this crystal's energy above the hull may be too high."], "caution": "The crystal's structure or ground state is in some doubt; see the notes after the results.", "structure": {"cell": {"a": 11.904, "b": 4.019, "c": 7.208, "beta": 130.35}, "sites": [["Sr", "4i", 0.4448, 0, 0.1874], ["Co", "4i", 0.1791, 0, 0.2891], ["Ge", "4i", 0.1865, 0, 0.6249], ["N", "2a", 0, 0, 0]], "relaxed_in": "r²SCAN", "starting_structure": "a calculated one from the Alexandria database"}, "values": {"log_moment_slope_with_log_volume": 1.63, "hydrostatic_bulk_modulus_GPa": 59.5}, "ground_state": {"method": "r²SCAN", "program": "dft", "energy_above_hull_meV_per_atom": 18, "magnetic_order": "antiferromagnetic"}, "notes_on_the_results": {"notes": ["With 2% less and more volume (steps of 0.02 in ln V), and the shape and atoms relaxed, in the same magnetic order, the pressure changes by +1.24 and −1.14 GPa, which is a bulk modulus of 59.5 GPa. Each 1% of volume changes a by 0.62%, b by 0.16% and c by 0.28%, and the angles too.", "The integral of the spin density's size, which is 0.45 μB per atom, changes by −3.28% when squeezed and by +3.23% when stretched, so d ln m/d ln V is 1.63.", "The remaining notes are on the crystal's structure and ground state.", "In its magnetic order, a distortion strains the crystal by up to 0.6% and shifts atoms by up to 0.03 Å, which is averaged out in the structure that is given."]}, "run_times": {"this_property": ["r²SCAN relaxation in a fixed cell, 11 runs (14 atoms, 360 k-points, spin-polarised): from 75 s (2 steps) to 2.4 min (5 steps) on 16 vCPUs (AMD EPYC), summing to 19 min."]}}